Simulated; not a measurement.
{"formula": "Ta2V0.083Mg0.917O6", "space_group": "P4_2/mnm", "property": "random alloy", "of": {"alloy": "Ta2V1-xMgxO6", "x": 0.917}, "method": {"name": "r²SCAN+U (U = 1 eV on V) on a special quasirandom cell of 108 atoms, at 0 K and without the entropy of mixing; the gap is HSE06's without spin–orbit coupling, from that cell's highest filled level to its lowest empty one", "program": "The DFT code, and icet 4.0 for the arrangement", "known_error": "In our tests on seven magnetic oxides of Ti or V, HSE06's gap was 0.9 to 2.2 eV wider than the measured one."}, "notes": ["The gap is that of one small arrangement, whose outermost levels may lie on a few atoms, so it can differ in a larger cell.", "In our tests two codes' mixing energies differed by up to 1.3 meV per atom, which here would be 0.15 eV in the interaction parameter.", "r²SCAN+U can choose the wrong magnetic order for an end member, or give one to a crystal that really has none.", "The cell holds a single V atom, so it shows an isolated impurity and no clusters.", "The distances are means over each shared site's 6 nearest atoms.", "The formation energy is relative to bcc Ta, hcp Mg, V's fitted energy and O₂'s fitted energy.", "Our list of phases has no other structure of this formula, so none was compared."], "values": {"band_gap_eV": 1.64, "mixing_energy_meV_per_atom": 0.1, "interaction_parameter_eV_per_shared_site": 0.011, "formation_energy_eV_per_atom": -3.216, "net_spin_moment_μB_per_atom": 0.03, "mean_sizes_of_spin_moments_in_atomic_spheres_μB": {"V": 2.12}, "density_g_per_cm3": 7.83, "volume_Å3_per_atom": 11.41, "volume_above_vegards_law_percent": 0.0, "mean_nearest_neighbour_distances_Å": {"V–O": 2.11, "Mg–O": 2.1}}, "structure": {"cell": {"a": 4.729, "c": 9.187}, "sites": [["Ta", "4e", 0, 0, 0.332], [{"V": 0.083, "Mg": 0.917}, "2a", 0, 0, 0], ["O", "4f", 0.3108, 0.3108, 0], ["O", "8j", 0.2975, 0.2975, 0.3243]], "relaxed_in": "r²SCAN+U", "starting_structure": "one between the relaxed Ta2VO6 and MgTa2O6, both begun in the structure of Ta2VO6, which is a measured one from the Crystallography Open Database"}, "ground_state": {"method": "r²SCAN+U", "program": "dft", "energy_above_hull_meV_per_atom": 6}, "notes_on_the_results": {"notes": ["Among measured and predicted phases the hull is of MgTa2O6 (Pbcn) and Ta2VO6 (P4_2/mnm), and lies 6 meV per atom below the end members in this structure, from which the mixing energy is taken.", "The cell's spins were started in the antiferromagnetic order that was found for Ta2VO6. No other start was tried, so a lower state may exist, and a real alloy's spins may be disordered. The mixing energy is taken from each end member's own lowest state, which for MgTa2O6 has no moments.", "One atom has most of the cell's spin, so the net moment is an isolated impurity's, and tells of no order.", "The structure is the supercell's average, in Ta2VO6's symmetry, and the atoms lie up to 0.03 Å from its sites. A learned potential took the relaxation's first steps, and DFT finished it.", "The MgTa₂O₆ on the hull lies 6 meV per atom below a measured form, which is in space group P4_2/mnm (COD 2002433)."]}, "run_times": {"this_property": ["r²SCAN+U single point, 7 runs (18 atoms): from 8 s (100 k-points, light settings) to 17 s (192 k-points, spin-polarised) on 4 vCPUs (AMD EPYC), summing to 82 s.", "r²SCAN+U single point, 7 runs (spin-polarised): from 8 s (18 atoms, 256 k-points) to 6.8 min (108 atoms, 45 k-points) on 16 vCPUs (AMD EPYC), summing to 8.4 min.", "r²SCAN+U relaxation, 2 runs (spin-polarised): 11 s (18 atoms, 100 k-points, 6 steps) and 4.0 min (108 atoms, 18 k-points, 4 steps) on 16 vCPUs (AMD EPYC).", "r²SCAN+U single point with band energies, 5 runs (spin-polarised): from 20 s (36 atoms, 32 k-points, bands at 14 k-points) to 19 min (108 atoms, 45 k-points, bands at 86 k-points) on 16 vCPUs (AMD EPYC), summing to 34 min.", "r²SCAN+U+SOC single point with band energies (36 atoms, 32 k-points, bands at 14 k-points): 4.9 min on 16 vCPUs (AMD EPYC).", "The learned potential PET-MAD, first guess at the structure, which DFT may not use (18 atoms): 14 s on 4 vCPUs (Intel Xeon).", "r²SCAN single point, 2 runs (18 atoms): 11 s (75 k-points, spin-polarised) and 11 s (192 k-points) on 4 vCPUs (AMD EPYC).", "r²SCAN relaxation (18 atoms, 75 k-points, 6 steps): 9 s on 4 vCPUs (AMD EPYC).", "r²SCAN single point with band energies (18 atoms, 192 k-points, bands at 59 k-points): 8 s on 16 vCPUs (AMD EPYC).", "r²SCAN single point with band energies, 2 runs (18 atoms, 192 k-points): 11 s (bands at 10 k-points) and 12 s (bands at 7 k-points) on 4 vCPUs (AMD EPYC).", "The learned potential PET-OMat, relaxations of the shaken end members, with the choice of their supercell (108 atoms): 38 s on 4 vCPUs (Intel Xeon).", "icet and the learned potential PET-OMat, search for a special quasirandom structure, and its relaxation to start DFT from (108 atoms): 30 s on 4 vCPUs (Intel Xeon).", "r²SCAN+U relaxation, unconverged (108 atoms, 18 k-points, spin-polarised, 6 steps): 9.7 min on 16 vCPUs (AMD EPYC).", "HSE06 single point with band energies (108 atoms, 8 k-points, bands at 2 k-points, spin-polarised): 13 min on 32 vCPUs (AMD EPYC).", "Together these used 24 vCPU-hours.", "Of these, the runs added for a random alloy's supercell (methods run: r²SCAN+U, a learned potential, r²SCAN, HSE06) used 22 vCPU-hours.", "A calculation may also rest on runs that weren't added for it.", "Its runs, timed or not, include those on its pure end members."]}}